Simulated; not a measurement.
{"property": "XPS core-level shifts at a defect", "host": "zinc-blende ZnSe", "formula": "ZnSe", "space_group": "F-43m", "defect": "a vacancy of Se", "symbol": "v_Se(0)", "charge": 0, "series": ["Core-level shifts of the host's atoms around native defects in zinc-blende ZnSe"], "method": "Every value is calculated by DFT, and not measured, in the plane-wave PAW program VASP 6.6.1. The cell has 216 sites, on a lattice from r²SCAN in our DFT code, with one mean-value k-point, a cutoff of 320 eV, a finer grid for the density than usual and the PAW files Se_GW and Zn. The start is the lowest state of this charge in an earlier search of many sites, shapes and spins, in r²SCAN and HSE06. Its relaxation is in the meta-GGA r²SCAN, as a closed shell. That state's bonds, charges and core levels are used to choose at most three atoms, within 5.5 Å of the defect. On that structure, r²SCAN, the screened hybrid HSE06 and the GGA PBEsol give each one's binding energy as the difference of two total energies (ΔSCF), without and with a whole core hole. Its electron leaves the cell, the valence electrons relax, and the atoms and the other core electrons are held. The hole has no spin, and there is no spin–orbit coupling. Such an energy holds a constant of the PAW file, so only its shift is given, from a reference in the same supercell. Our own code aligns each cell with the perfect one by its far atoms' core levels, and takes out the potential of a charged defect's images, as Kumagai and Oba's point charges (Phys. Rev. B 89, 195205) in the crystal's calculated static permittivity. Bader charges are from critic2, with the smooth valence density summed in the whole density's basins, so they can differ from all-electron ones. The warm-ups start from neutral atoms' density, which in a charged cell draws a harmless warning from VASP's mixer (BRMIX).", "definitions": "A positive shift is to a higher binding energy. It's that between two peaks of one sample, with one Fermi level, in the limit of few defects. A defect that moves the Fermi level also moves all the peaks together, which isn't counted. A charged defect's own potential is counted, with no screening by free carriers or by a nearby defect of the other sign. The initial-state part is from the Kohn–Sham core level in the ground state, and the screening part is the rest, which is negative where the electrons screen the hole better than at the reference. The final state is the one that an SCF with a closed shell reached, and there are no satellites, widths or intensities. Few atoms lie beside a dilute defect, so a shift doesn't show that its peak could be seen. A small v is a vacancy.", "lab_check": "This method missed its lab check, whose mark was a mean miss of 25%. On 36 shifts of a host's atom with one or two known bonds changed, r²SCAN's mean miss was 0.63 eV, or 56% of the measured shifts' mean size (59% in HSE06 and 52% in PBEsol). Of the 34 that were measured at 0.3 eV or more, it gave 33 the right sign and 1 almost no shift, but it gave the smaller shift of Si–H in silicon the wrong sign. All are lines of O, C, Si, Ge or As, so no metal's line was checked, and none was measured at a lone defect in a bulk crystal. They are of the same bond at a surface, at an interface or in a film, where its strain, screening and charge differ. Our shift was too large in 13 of the 14 where our defect was charged (mostly O–H), and too small in 15 of the 22 where it was neutral. On 6 shifts between two forms of a guest, mostly in heavily doped or implanted samples, r²SCAN's mean miss was 2.55 eV (89%), with every sign right. Most of that miss is from two shifts in SiO₂ between forms of opposite charge, which it made about 2.5 times too large.", "known_error": "In our tests in r²SCAN, a cell about twice as large moved 35 shifts at 16 charged defects by a mean 0.02 eV (1.5% of their mean size) and at most 0.08, and 12 shifts at 6 neutral ones by a mean 0.04 eV (6%) and at most 0.15, at a deep defect in silicon. A cutoff of 600 eV with harder PAW files for the light elements moved 20 shifts by a mean 0.01 eV (0.7%). Like atoms' core levels in the perfect cells differ by up to 0.04 eV, and mostly by under 0.01, so a shift of under 0.1 eV means little. Searching 61 defects again, with three times the random moves, found a lower state at 7 of their 183 stable charges (4%).", "notes": ["Any electrons in the empty site are counted in its neighbours' Bader charges, and can be shared out unevenly among like atoms, so only their sum is reliable."], "lines": [{"line": "Zn 2p", "atom": "Zn1", "which": "the Zn whose bonds the defect changes most, or one of several such, which is on or near a site of its own, 1.9 Å from the nearest part of the defect", "neighbours_in_r²SCAN": "3 Se at 2.52 to 2.60 Å and 2 Zn at 2.92 to 2.93 Å", "Bader_charge_in_r²SCAN_e": 0.55, "against": "the line of Zn in the perfect crystal", "shift_eV": {"r²SCAN": 0.02, "HSE06": 0.05, "PBEsol": -0.02}, "agreement_between_methods": "The three methods agree that it's within 0.1 eV of zero. They span 0.07 eV.", "parts_in_r²SCAN_eV": {"initial_state": 0.14, "screening": -0.12}, "alignment_and_images_included_in_r²SCAN_eV": -0.04, "reference_sites_in_r²SCAN": [{"neighbours": "4 Se at 2.45 Å", "Bader_charge_e": 0.8}]}, {"line": "Se 3d", "atom": "Se16", "which": "of the Se at and around the defect, the one with the largest initial-state shift, which is on or near a site of its own, 4.0 Å from the nearest part of the defect", "neighbours_in_r²SCAN": "4 Zn at 2.38 to 2.48 Å", "Bader_charge_in_r²SCAN_e": -0.79, "against": "the line of Se in the perfect crystal", "shift_eV": {"r²SCAN": 0.18, "HSE06": 0.18, "PBEsol": 0.15}, "agreement_between_methods": "The three methods agree on the sign. They span 0.03 eV, or 18% of their mean size.", "parts_in_r²SCAN_eV": {"initial_state": 0.18, "screening": 0.0}, "alignment_and_images_included_in_r²SCAN_eV": -0.04, "reference_sites_in_r²SCAN": [{"neighbours": "4 Zn at 2.45 Å", "Bader_charge_e": -0.8}]}, {"line": "Zn 2p", "atom": "Zn4", "which": "of the Zn at and around the defect, the one with the largest initial-state shift, which is on or near a site of its own, 3.0 Å from the nearest part of the defect", "neighbours_in_r²SCAN": "3 Se at 2.38 Å", "Bader_charge_in_r²SCAN_e": 0.76, "against": "the line of Zn in the perfect crystal", "shift_eV": {"r²SCAN": 0.57, "HSE06": 0.59, "PBEsol": 0.5}, "agreement_between_methods": "The three methods agree on the sign. They span 0.09 eV, or 16% of their mean size.", "parts_in_r²SCAN_eV": {"initial_state": 0.55, "screening": 0.02}, "alignment_and_images_included_in_r²SCAN_eV": -0.04, "reference_sites_in_r²SCAN": [{"neighbours": "4 Se at 2.45 Å", "Bader_charge_e": 0.8}]}], "structure_in_r²SCAN": {"shape": "A 4-fold site of Se is empty. Of the host's other atoms, these have drawn together: Zn–Zn from 4.01 to 2.93 Å and Zn–Zn from 4.01 to 2.92 Å.", "largest_force_eV_per_Å": 0.02, "triplet_above_the_closed_shell_at_this_structure_and_k_point_eV": 2.43, "nearest_and_most_shifted_atoms": {"columns": "atom, x, y and z (Å from the defect's middle), Bader charge (e), and initial-state shift (eV; Se 3d and Zn 2p) from its own site in the perfect crystal, or for one of the defect's own atoms from its reference", "rows": ["Zn1 -1.144 -1.142 -0.924 +0.55 +0.14", "Zn2 0.928 -1.143 1.142 +0.56 +0.14", "Zn3 -1.146 0.927 1.144 +0.56 +0.14", "Zn4 1.705 1.706 -1.706 +0.76 +0.55", "Se5 -0.038 -2.701 -2.686 -0.80 -0.04", "Se6 2.687 -0.035 2.702 -0.80 -0.04", "Se7 -0.038 2.688 2.701 -0.80 -0.04", "Se8 -2.702 -0.038 -2.687 -0.80 -0.04", "Se9 -2.702 2.687 0.036 -0.80 -0.04", "Se10 2.688 -2.702 0.036 -0.80 -0.04", "Se11 -0.021 -2.792 2.792 -0.80 -0.11", "Se12 -2.792 -2.792 0.023 -0.80 -0.11", "Se13 -2.792 -0.023 2.793 -0.80 -0.11", "Se14 2.862 2.862 0.017 -0.79 +0.18", "Se15 2.861 -0.017 -2.862 -0.79 +0.18", "Se16 -0.018 2.862 -2.862 -0.79 +0.18"]}, "primitive_cell_Å": ["2.8333 -2.8333 0.0000", "-2.8333 0.0000 -2.8333", "2.8333 2.8333 0.0000"], "supercell_matrix": [[-3, 0, 3], [-3, 0, -3], [-3, -6, -3]], "nearest_image_Å": 17}, "run_times": ["r²SCAN relaxation in VASP, with core levels and a triplet's single point (215 atoms): 2,950 s on 16 vCPUs (AMD EPYC).", "r²SCAN relaxation of the perfect cell in VASP, with core levels (216 atoms): 1,270 s on 16 vCPUs (AMD EPYC).", "r²SCAN single point in VASP, and its Bader charges in critic2, 2 runs (215 to 216 atoms): 962 to 1,056 s each on 16 vCPUs (AMD EPYC).", "r²SCAN single points without a core hole and with each, in VASP, from a semilocal warm-up, 3 runs (215 to 216 atoms): 1,303 to 3,074 s each on 16 vCPUs (Intel Xeon).", "HSE06 single point without a core hole, in VASP, from a semilocal warm-up, 2 runs (215 to 216 atoms): 6,090 to 6,271 s each on 16 vCPUs (AMD EPYC, Intel Xeon).", "HSE06 single point with a core hole, in VASP, from a semilocal warm-up, 5 runs (215 to 216 atoms): 5,322 to 8,469 s each on 16 vCPUs (AMD EPYC, Intel Xeon).", "PBEsol single points without a core hole and with each, in VASP, from a semilocal warm-up, 3 runs (215 to 216 atoms): 960 to 2,944 s each on 16 vCPUs (AMD EPYC, Intel Xeon).", "PBEsol single point without a core hole, in VASP, from a semilocal warm-up (216 atoms): 450 s on 16 vCPUs (AMD EPYC)."]}